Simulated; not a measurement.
{"formula": "Na2AgCeCl8", "space_group": "P-1", "property": "magnetic ground state among collinear orders", "method": {"name": "r²SCAN+rVV10", "program": "dft", "known_error": "On insulators without a U in our tests, it told rightly whether a magnet has a net moment or is an antiferromagnet in 124 of 135, missed measured ordered moments by 0.4 μB on average, and gave an order to 9 of 22 that really have none. Its competing phases and elements may have used any of our builds. Put on one zero, their energies agreed within 0.13 meV per atom in nine of ten, but about one magnetic run in fifty ended in another state."}, "notes": ["The moments are spins alone, and a site's is that within a sphere whose radius is about 0.4 of its atom's shortest bond.", "A label such as Cl1 counts that element's sites, in the structure's order.", "Without a U, the gap in r²SCAN+rVV10 of a compound with moments on an open d shell can be several times too narrow."], "caution": "Some of these results are doubtful; see the notes after them.", "values": {"magnetic_order": "antiferromagnetic", "kind_of_order_is_decided_in_this_method": true, "net_moment_μB_per_formula_unit": 0.0, "site_moments_μB": {"Ag": [0.38, -0.38], "Cl1": [0.1, -0.1], "Cl3": [0.12, -0.12]}, "list_of_orders": [{"order": "the ground state's order (spins opposed in all of the Ag–Ag pairs at 6.16 Å, none at 6.36 Å and none at 8.08 Å)", "energy_meV_per_magnetic_atom": -6.5}, {"order": "spins opposed in none of the Ag–Ag pairs at 6.16 Å, all at 6.36 Å and none at 8.08 Å", "energy_meV_per_magnetic_atom": -6.5}, {"order": "spins opposed in none of the Ag–Ag pairs at 6.16 Å, all at 6.36 Å and all at 8.08 Å", "energy_meV_per_magnetic_atom": -6.1}, {"order": "spins opposed in all of the Ag–Ag pairs at 6.16 Å, none at 6.36 Å and all at 8.08 Å", "energy_meV_per_magnetic_atom": -6.1}, {"order": "parallel spins", "energy_meV_per_magnetic_atom": 0}]}, "structure": {"cell": {"a": 6.163, "b": 6.36, "c": 8.075, "alpha": 86.91, "beta": 86.43, "gamma": 85.83}, "sites": [["Na", "2i", 0.4889, 0.4851, 0.7643], ["Ag", "1a", 0, 0, 0], ["Ce", "1b", 0, 0, 0.5], ["Cl", "2i", 0.2195, 0.1407, 0.7481], ["Cl", "2i", 0.2592, 0.1609, 0.2697], ["Cl", "2i", 0.2355, 0.6792, 0.0058], ["Cl", "2i", 0.2507, 0.6521, 0.5046]], "relaxed_in": "r²SCAN+rVV10", "starting_structure": "a calculated one from the Alexandria database"}, "ground_state": {"method": "r²SCAN+rVV10", "program": "dft", "energy_above_hull_meV_per_atom": 42}, "notes_on_the_results": {"notes": ["By their coarse meshes of k-points, the list's energies can be several meV off.", "Spins are opposed in all of the Ag–Ag pairs at 6.16 Å and in none at 6.36 Å. The spins form alternating (100) layers, 6.1 Å apart. With its spins parallel, the net moment is 1.00 μB per formula unit, which counts the spin outside the spheres too.", "This is the lowest state found from nine collinear starts. The list's distances and energies, per Ag, are from rougher runs with fewer k-points, on the structure relaxed from parallel spins. With the full k-points, and relaxed only where that promised a gain, this state lies 6.5 meV per Ag below parallel spins. Relaxing this order promised next to no gain, so its structure is the one to which the parallel start relaxed. The list leaves out further states, from +0.1 up."]}}